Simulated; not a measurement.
{"formula": "BaNiBiAs", "space_group": "P4/nmm", "property": "orbital make-up of the electronic states", "method": {"name": "r²SCAN+rVV10, with Löwdin's projections of the states", "program": "our DFT code", "known_error": "In our tests on 61 crystals, our DFT code and VASP agreed within 0.05 eV on a centre and 1 point on a share nine times in ten, but another choice of orbitals often changes a share by 10 to 60% of itself, and typically moves a centre by 0.1 eV, or by 0.3 for an early metal's d and 0.7 for a metal's p."}, "notes": ["Our DFT code projects the states on free atoms' orbitals, made orthogonal by Löwdin's method, and our own script averages over energy, so counts and shares are approximate.", "A shell's centre is the mean energy of the middle 80% of its filled states, over all its element's atoms, and its marks are the means around their 10% and 90% points. Its count includes its share of the bonds, so a formally empty shell has one too.", "Energies are from the Fermi level, and states are counted down to −12 eV, or −17 for Ba 5p, Bi 6s, Bi 6p, As 4s and As 4p. A shell may have gaps between its marks, so its centre is a mean and needn't be a level. Weight in a distant band can pull a mark far out, and the centre too.", "Densities of states are of both spins, and are converged to about 5%, except beside narrow peaks and in dips. Those at the Fermi level are averaged over about 0.1 eV, so beside a steep edge they take in its tail.", "The rest of the states lies in shells that aren't named, such as most elements' outer s, or in no orbital, as between the atoms. Most metals' empty p shells aren't projected on, so their neighbours' counts and shares take in part of that weight.", "The empty d shell of Ba is projected on for the shares, and not for the counts.", "The d shell of Ba is wide enough to take in part of the neighbours' states, so its weight at the Fermi level can be too high.", "These states are calculated without spin–orbit coupling, which would split Ba 5p and Bi 6p."], "structure": {"origin_choice": 2, "cell": {"a": 4.344, "c": 11.298}, "sites": [["Ba", "2c", 0.25, 0.25, 0.2321], ["Ni", "2a", 0.75, 0.25, 0], ["Bi", "2b", 0.75, 0.25, 0.5], ["As", "2c", 0.25, 0.25, 0.9093]], "relaxed_in": "r²SCAN+rVV10", "starting_structure": "a calculated one from the Alexandria database"}, "values": {"filled_shells": {"Ba 5p": {"electrons_per_atom": 6.0, "centre_eV": -13.68, "lower_mark_eV": -14.0, "upper_mark_eV": -12.9}, "Ni 3d": {"electrons_per_atom": 8.9, "centre_eV": -1.89, "lower_mark_eV": -3.5, "upper_mark_eV": -0.7}, "Bi 6s": {"electrons_per_atom": 1.8, "centre_eV": -10.65, "lower_mark_eV": -12.8, "upper_mark_eV": -6.4}, "Bi 6p": {"electrons_per_atom": 3.6, "centre_eV": -2.29, "lower_mark_eV": null, "upper_mark_eV": -0.5}, "As 4s": {"electrons_per_atom": 1.7, "centre_eV": -11.25, "lower_mark_eV": -12.5, "upper_mark_eV": -8.5}, "As 4p": {"electrons_per_atom": 4.2, "centre_eV": -3.4, "lower_mark_eV": -5.1, "upper_mark_eV": -0.7}}, "states_at_the_fermi_level_per_eV_per_atom": 0.81, "mean_states_per_eV_per_atom_in_ranges_from_the_fermi_level": {"−1.5 to 0 eV": 0.85, "−0.3 to 0 eV": 0.78, "0 to 0.3 eV": 0.65, "0 to 1.5 eV": 0.4}, "shares_at_the_fermi_level_percent": {"Ni 3d": 34, "Ba 5d": 23, "As 4p": 21, "Bi 6p": 17, "Bi 6s": 1, "As 4s": 1, "the rest": 4}, "states_at_the_fermi_level_per_eV_per_atom_of_its_element": {"Ba 5d": 0.73, "Ni 3d": 1.08, "Bi 6s": 0.039, "Bi 6p": 0.53, "As 4s": 0.016, "As 4p": 0.68}}, "ground_state": {"method": "r²SCAN+rVV10", "program": "our DFT code", "energy_above_hull_meV_per_atom": 83, "magnetic_order": "none"}, "notes_on_the_results": {"notes": ["Part of Bi 6p lies far down, among the s bands, which pull its lower mark down to −6.9 eV, so that isn't given as a value.", "Within 1.5 eV of the Fermi level the density of states, per eV and atom and averaged over about 0.1 eV, is highest (1.81) at the lower end of that range. Within 1.5 eV of the Fermi level it is lowest (0.19) at +1.45 eV."]}, "run_times": {"this_property": ["Our DFT code, r²SCAN+rVV10 single point with density of states, 2 runs (8 atoms, 256 k-points, 1,350-point k-mesh for the density of states): 18 to 24 s each on 16 vCPUs (AMD EPYC).", "Of these, the runs added for the analysis of the shells (methods run: r²SCAN+rVV10) used 6.4 vCPU-minutes.", "Of these, the runs added for the analysis of the Fermi level (methods run: r²SCAN+rVV10) used 4.8 vCPU-minutes.", "A calculation may also rest on runs that weren't added for it."]}}